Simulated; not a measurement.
{"formula": "ZnWN2", "space_group": "P6_3/mmc", "property": "point defect", "of": {"defect": "Re on W's site"}, "method": {"name": "r²SCAN supercell at one k-point, searched from several starting structures in PBEsol, relaxed in VASP, given its energies by single points in our DFT code, corrected for its size, and set against HSE06's band edges", "program": "VASP 6.6.1 for the supercells' structures, with our DFT code for their energies, our DFT code for the band edges and the permittivity, and pydefect 0.10.1 for the correction", "known_error": "Twenty donors' levels were 0.15 eV from measured ones on average, but the seven deeper than 0.1 eV were 0.4 off and the worst 1.4; formation energies were 0.5 eV off for Schottky and Frenkel pairs, nearly all in halides, and a like calculation of neutral oxygen vacancies was 0.8 eV off. All those tests but the oxygen vacancies' had VASP's energies for the supercells, and not our DFT code's. The cells weren't relaxed again in our DFT code, which would usually change the energies only slightly."}, "notes": ["Charges from +3 to +1 were calculated, in a supercell of 96 atoms whose images lie 10.1 Å apart. There, at one mean-value k-point, away from Γ, VASP relaxed nine defect structures with PBEsol, and then, with r²SCAN, the best at each charge that the defect held. A relaxation stops, often at its first step in the second functional, once it is predicted to gain under 4 meV more in the first or 8 meV in the second, and that gain is counted. One that runs out of steps may have up to 50 meV left. The size correction (after Kumagai and Oba) uses a static permittivity of 18 to 36 by axis.", "Each charge's spin was chosen at a k-point that splits degenerate levels, and in PBEsol unless another came close there, so a higher one may be the true one. Only the nearest neighbours are listed, so longer bonds may be left out.", "Spin–orbit coupling is left out, though it is strong in the 5d shell of Re, so any level or spin that involves that shell is less sure."], "caution": "Some of these results are doubtful; see the notes after them.", "values": {"host_band_gap_eV": 0.96, "stable_charges": [1, 0], "further_charges_may_be_stable": true, "transition_levels": [{"charges": "+1/0", "above_valence_band_eV": 0.95, "below_conduction_band_eV": 0.01, "kind": "shallow donor"}], "formation_energy_with_fermi_level_at_valence_band_top_eV": {"+1": 1.73, "0": 2.69}, "formation_energy_with_fermi_level_in_mid_gap_eV": 2.21, "growth_for_these_energies": {"chemical_potentials_from_elements_at_0_K_eV": {"Re": -0.68, "W": -0.23}, "in_equilibrium_with": ["the phases into which the crystal would decompose, in its place", "elemental Zn", "solid W₂N₃ from the Materials Project", "solid Zn₃WN₄ from the Materials Project", "solid ReZn₆ from our own calculations"]}}, "structure": {"cell": {"a": 2.904, "c": 10.768}, "sites": [["Zn", "2a", 0, 0, 0], ["W", "2c", "1/3", "2/3", 0.25], ["N", "4f", "1/3", "2/3", 0.6294]], "relaxed_in": "r²SCAN", "starting_structure": "a calculated one from the Open Quantum Materials Database"}, "ground_state": {"method": "r²SCAN", "program": "our DFT code", "energy_above_hull_meV_per_atom": 35, "magnetic_order": "none"}, "notes_on_the_results": {"notes": ["Aligned by the mean electrostatic potential, HSE06's valence-band top lies 0.26 eV below r²SCAN's, and its conduction-band bottom 0.21 eV above r²SCAN's, whose gap is 0.48 eV with the supercell's settings. These values leave out spin–orbit coupling, which hardly changes the ground state's gap. Unless it is said below, a deep level stays put while those edges move, so its depth changes by that edge's shift.", "The formation energies and levels are from single points in our DFT code with r²SCAN, at the same k-point, on the structures that VASP relaxed: the perfect cell's and the defect's at a charge of +1. The elements' energies are our DFT code's too, as the chemical potentials are. The structures, the spins, the orbitals that decide which states count and the band masses are VASP's. So are r²SCAN's own gap and band edges above.", "The level (+1/0) is shallow: no supercell had that charge, and a hydrogen-like model with a calculated band mass of 0.47 free-electron masses binds it by under 0.01 eV.", "At a charge of +1, it has 6 N at 2.10 Å, where W had 6 N at 2.12 Å.", "By these energies the crystal can't form from N₂ at 1000 K and 1 bar (−1.03 eV for N), so, of the growths that its competing phases allow, the one that needs the least of that gas is taken, whether or not it is the best. These energies put the crystal 35 meV per atom above its competing phases of other formulas, so it is taken as level with them, which narrows the chemical potentials' range or fixes them.", "Where Re has a partly filled d or f shell, its levels are less sure, since r²SCAN misplaces such a shell. No run was made at a charge of 0, so a deeper state there isn't ruled out. No run was made at a negative charge, since the search stops where PBEsol shows no level of the defect's own for more electrons, so such a state isn't ruled out.", "The remaining notes are on the crystal's structure and ground state.", "Another structure of this formula, one built by analogy with a form of ZnMoN₂, in space group P6_3mc, lies 24 meV per atom below the crystal.", "In r²SCAN, a gap as narrow as this crystal's is often half the real one, or less."]}, "run_times": {"this_property": ["Our DFT code, r²SCAN single point, 3 runs: from 8 s (8 atoms, 192 k-points) to 70 s (96 atoms, 1 k-point) on 4 vCPUs (Intel Xeon), summing to 2.5 min.", "Our DFT code, HSE06 single point with band energies (8 atoms, 243 k-points, bands at 2 k-points): 37 s on 16 vCPUs (AMD EPYC).", "Our DFT code, HSE06 single point (8 atoms, 243 k-points): 33 s on 16 vCPUs (Intel Xeon).", "Our DFT code, r²SCAN single point with band energies (8 atoms, 300 k-points, bands at 4 k-points): 6 s on 4 vCPUs (AMD EPYC).", "Our DFT code, r²SCAN DFPT Γ-point phonons, permittivity and Born charges with their ground state (8 atoms, 243 k-points, further k-points of its own for the field's response): 15 s on 16 vCPUs (AMD EPYC).", "pydefect, finite-size charge corrections, 10 runs: 2 to 3 s each on 4 vCPUs, summing to 21 s.", "Its runs, timed or not, include those on the perfect crystal, and any on an element, but not those behind its hull of competing phases."]}}